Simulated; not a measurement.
{"formula": "YMo6S8", "space_group": "R-3", "property": "core-level shift in X-ray photoemission", "of": {"line": "Y 3d", "reference": "yttrium, in space group 194"}, "method": {"name": "r²SCAN without spin–orbit coupling, with a core electron lifted to the Fermi level on one atom in a supercell of 30 atoms, and the valence electrons relaxed (ΔSCF). Our own script subtracts the reference crystal's result", "program": "VASP 6.6.1", "known_error": "In our tests on 43 lines of metals it missed the measured shifts by 0.3 eV on average, and Pd's and Pt's in intermetallics were about 0.6 too high."}, "notes": ["A positive shift is a higher binding energy than the reference's. The initial-state part is from the level's depth in the ground state, and the screening part is positive where the hole is screened less well than in the reference. Satellites, vibrations and surfaces are left out.", "The level's depth is from the crystal's own cell, and the screening part from two runs of the supercell with the same settings, with the hole and without. There the hole's atom is a species of its own, and the others may have softer PAW files.", "The reference was calculated at its measured structure."], "structure": {"cell": {"a": 9.141, "c": 11.316}, "sites": [["Y", "3a", 0, 0, 0], ["Mo", "18f", 0.0177, 0.1753, 0.4023], ["S", "6c", 0, 0, 0.2382], ["S", "18f", 0.0013, 0.622, 0.7488]], "relaxed_in": "r²SCAN", "starting_structure": "a calculated one from the Materials Project"}, "values": {"binding_energy_from_the_fermi_level_eV": 157.54, "binding_energy_shift_eV": 1.74, "initial_state_part_eV": 1.18, "screening_part_eV": 0.56, "counted_from": "the Fermi level", "reference_counted_from": "the Fermi level"}, "ground_state": {"method": "r²SCAN", "program": "our DFT code", "energy_above_hull_meV_per_atom": 0, "magnetic_order": "none"}, "notes_on_the_results": {"notes": ["The remaining notes are on the crystal's structure and ground state.", "The ground state's Fermi level lies about 0.2 eV below a gap of about 1.1 eV, with 1 hole between them for every 15 atoms."]}, "run_times": {"this_property": ["VASP, r²SCAN ground state with its core levels, 2 runs: 54 s (2 atoms, 3,888 k-points) and 4.2 min (15 atoms, 432 k-points) on 16 vCPUs.", "VASP, r²SCAN ΔSCF core-level binding energy from a ground state and a core-hole run, 2 runs: 9.4 min (36 atoms, 3×3×3 k-mesh) and 14 min (30 atoms, 50 k-points) on 16 vCPUs.", "Together these used 7.7 vCPU-hours.", "Its runs, timed or not, include those on its reference."]}}